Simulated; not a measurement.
{"formula": "Rb2LiVF6", "space_group": "Fm-3m", "property": "orbital make-up of the electronic states", "method": {"name": "r²SCAN+U (U = 1 eV on V), with Löwdin's projections of the states", "program": "our DFT code", "known_error": "In our tests on eleven compounds of Cr to Ni, VASP's U, which acts on other orbitals than our DFT code's, gave the d states 1 to 9 points more of the valence edge, in one made the lowest empty state another band's, and moved the d states' centre up by up to 0.4 eV and the anion's p down by up to 0.6 in the five where those were compared, while another choice of orbitals often changes a share by 10 to 60% of itself."}, "notes": ["Our DFT code projects the states on free atoms' orbitals, made orthogonal by Löwdin's method, and our own script averages over energy, so counts and shares are approximate.", "A shell's centre is the mean energy of the middle 80% of its filled states, over all its element's atoms, and its marks are the means around their 10% and 90% points. Its count includes its share of the bonds, so a formally empty shell has one too.", "What a shell has below the lowest energy that is counted, as in the 2s bands of N, O and F, is left out, so its count can be short.", "Energies are from the valence-band top, and states are counted down to −12 eV, or −17 for Rb 4p. A shell may have gaps between its marks, so its centre is a mean and needn't be a level. Weight in a distant band can pull a mark far out, and the centre too.", "The U lowers the filled states of the shell that it acts on and raises the empty ones, so these figures depend on its size.", "The shares of the highest filled and the lowest empty state are means over any states that are degenerate with them. Those within 0.3 eV can differ, since a flatter band nearby can outweigh that state.", "The rest of the states lies in shells that aren't named, such as most elements' outer s, or in no orbital, as between the atoms. Most metals' empty p shells aren't projected on, so their neighbours' counts and shares take in part of that weight.", "These states are calculated without spin–orbit coupling, which would split Rb 4p.", "The remaining notes are on the crystal's structure and ground state.", "In our tests on five chlorides and bromides, the gap in r²SCAN with a U was up to 1.5 eV too narrow. We have tested no fluoride, whose gap may be several eV too narrow.", "r²SCAN+U can choose the wrong magnetic order, or give one to a crystal that really has none."], "caution": "The crystal's structure or ground state is in some doubt; see the notes after the results.", "structure": {"cell": {"a": 8.202}, "sites": [["Rb", "8c", 0.25, 0.25, 0.25], ["Li", "4a", 0, 0, 0], ["V", "4b", 0.5, 0.5, 0.5], ["F", "24e", 0.2612, 0, 0]], "relaxed_in": "r²SCAN+U (U = 1 eV on V)", "starting_structure": "a calculated one from the Materials Project"}, "values": {"filled_shells": {"Rb 4p": {"electrons_per_atom": 6.0, "centre_eV": -9.48, "lower_mark_eV": -9.7, "upper_mark_eV": -8.7}, "V 3d": {"electrons_per_atom": 2.9, "centre_eV": -2.34, "lower_mark_eV": -5.5, "upper_mark_eV": 0.0}, "F 2p": {"electrons_per_atom": 5.7, "centre_eV": -4.37, "lower_mark_eV": -5.6, "upper_mark_eV": -3.5}}, "shares_within_0.3_eV_of_the_valence_band_top_percent": {"V 3d": 79, "F 2p": 20, "the rest": 2}, "shares_within_0.3_eV_of_the_conduction_band_bottom_percent": {"V 3d": 88, "F 2p": 11, "the rest": 1}, "shares_of_the_highest_filled_state_percent": {"V 3d": 78, "F 2p": 21, "the rest": 1}, "shares_of_the_lowest_empty_state_percent": {"V 3d": 88, "F 2p": 11, "the rest": 2}, "other_spins_edge_below_the_valence_band_top_eV": 3.24, "other_spins_edge_above_the_conduction_band_bottom_eV": 1.24, "top_and_bottom_have_opposite_spins": false}, "ground_state": {"method": "r²SCAN+U", "program": "our DFT code", "energy_above_hull_meV_per_atom": 0, "magnetic_order": "ferromagnetic", "kind_of_order_is_decided_in_this_method": false}, "notes_on_the_results": {"notes": ["The highest energy at which Rb 4p holds most of the states is −9.19 eV, and the next band begins 2.90 eV above that.", "The remaining notes are on the crystal's structure and ground state.", "The magnetic order is undecided, since the lowest states are too close to rank with confidence.", "The gap depends on the order: in r²SCAN+U and on the same k-points, another state, with opposed spins and no net moment, has a gap that is 0.08 eV wider.", "The electrons with a U may settle in several states, and this is the lowest that a search found in this cell."]}, "run_times": {"this_property": ["Our DFT code, r²SCAN+U single point with density of states (10 atoms, 6×6×6 k-mesh, 12×12×12 k-mesh for the density of states, spin-polarised): 30 s on 16 vCPUs (Intel Xeon)."]}}